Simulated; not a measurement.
{"formula": "Cd2TeSe", "space_group": "P3m1", "property": "Pockels effect", "method": {"name": "r²SCAN perturbation theory for χ⁽²⁾, the Raman tensors and the Born charges, and r²SCAN+rVV10 finite displacements for the vibrations at Γ, in a clamped cell at 0 K and at low optical frequency", "program": "The DFT code, with our own scripts for combining those by Veithen, Gonze and Ghosez's formula", "known_error": "The error of these figures isn't known, since our tests against measurement counted no such run."}, "notes": ["If spin–orbit coupling, which this response leaves out, makes the real gap narrower than r²SCAN's is without it, the electrons' response is probably larger, and if it closes or inverts the gap these values don't hold.", "The remaining notes are on the crystal's structure and ground state.", "Without spin–orbit coupling, a narrow gap in r²SCAN+rVV10 of a compound of Sb, Te, Hg or Tl can be too wide as well as too narrow.", "With spin–orbit coupling a gap in r²SCAN+rVV10 is usually too narrow, so it needn't be nearer the real one than the gap without."], "caution": "Some of these results are doubtful; see the notes after them.", "values": {"largest_r_pm_per_V": null, "largest_n3r_pm_per_V": null, "largest_n3r_over_the_permittivity_along_the_field_pm_per_V": null}, "structure": {"cell": {"a": 4.459, "c": 7.303}, "sites": [["Cd", "1a", 0, 0, 0], ["Cd", "1b", "1/3", "2/3", 0.4678], ["Te", "1a", 0, 0, 0.613], ["Se", "1b", "1/3", "2/3", 0.1059]], "relaxed_in": "r²SCAN+rVV10", "starting_structure": "a calculated one from the Materials Project"}, "ground_state": {"method": "r²SCAN+rVV10", "program": "dft", "energy_above_hull_meV_per_atom": 21, "magnetic_order": "none"}, "notes_on_the_results": {"notes": ["This run failed a check, so its figures are only in these notes, as calculated, and aren't given as values. In r²SCAN+rVV10 the least direct gap is only 0.64 eV, under our limit of 0.7 eV, below which a response of third order depends strongly on the gap, and may not be converged.", "The electrons' response keeps r²SCAN's own gap, which is about 0.7 eV on its k-mesh, though a mesh can miss the band edges. The cell is clamped, as above its acoustic resonances, so the part that a piezoelectric strain adds is left out.", "r in pm/V, with its electrons' and its ions' parts in brackets, and x along a and z along c: r₃₃ = +5.29 (+5.22, +0.07), r₂₂ = +2.37 (+2.49, −0.12), r₁₃ = −1.22 (−0.59, −0.63), r₅₁ = −0.97 (−0.58, −0.39), and symmetry gives the rest.", "The largest coefficient for any polarisation of the light and direction of the field is 5.29 pm/V, for light polarised along c and a field along c. The clamped permittivity along that field is 10.5.", "Of that coefficient, taken as positive, the electrons give +5.22 pm/V and the ions +0.07. The ions' largest parts come from the vibrations at 177 cm⁻¹ (+0.55 pm/V, with its kinetic energy 67% on Se and 29% on Cd), 115 cm⁻¹ (−0.31 pm/V, with 79% on Cd and 15% on Se) and 143 cm⁻¹ (−0.17 pm/V, with 61% on Te and 39% on Cd).", "The electrons' refractive index n at low frequency is 2.641 for light polarised across c and 2.662 along it. A field E changes the refractive index n by −n³rE/2.", "The product n³r reaches 99.8 pm/V, for about the same light and field as r.", "The ratio of n³r to the clamped permittivity along the field reaches 9.49 pm/V, for about the same light and field as r.", "The remaining notes are on the crystal's structure and ground state.", "Another structure of this formula, one from the Materials Project in space group P-4m2, lies 6 meV per atom below the crystal."]}, "run_times": {"this_property": ["r²SCAN DFPT Raman tensors and χ⁽²⁾ with their ground state (4 atoms, 100 k-points, 486-point k-mesh for the density and further k-points of its own for the field's response): 3.3 min on 16 vCPUs (AMD EPYC).", "r²SCAN+rVV10 finite-difference Γ-point phonons with their ground state (4 atoms, 375 k-points): 35 s on 16 vCPUs (AMD EPYC).", "r²SCAN DFPT permittivity and Born charges with their ground state (4 atoms, 375 k-points, further k-points of its own for the field's response): 22 s on 16 vCPUs (AMD EPYC).", "Together these used 68 vCPU-minutes."]}}